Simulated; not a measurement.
{"formula": "CuNiSe4", "space_group": "P2_1/c", "property": "relaxed structure and formation energy", "method": {"name": "r²SCAN", "program": "dft", "known_error": "On magnetic metals in our tests, it missed measured formation enthalpies by 0.08 eV per atom and volumes by 2% on average. Its competing phases and elements may have used any of our builds. Put on one zero, their energies agreed within 0.13 meV per atom in nine of ten, but about one magnetic run in fifty ended in another state."}, "notes": ["A learned potential took the relaxation's first steps, and DFT finished it. No distortion of lower symmetry was looked for, except any that an order of spins or orbitals brings, so the crystal may be unstable against one.", "The hull is built from a list of measured and predicted phases of these elements, in the same method. Most of those were relaxed by a learned potential and then loosely by DFT, which in a few left the potential's cell as it was.", "In our tests the cohesive energies of 22 transition metals missed by 0.4 eV per atom on average, and a compound carries its elements' errors in proportion.", "The states at the Fermi level are averaged over about 0.1 eV.", "A label such as Se1 counts that element's sites, in the structure's order.", "The formation energy is relative to fcc Cu, ferromagnetic fcc Ni and trigonal Se.", "Our list of phases has no other structure of this formula, so none was compared.", "Without a U, r²SCAN can turn an insulating sulfide or selenide with moments into a metal, as r²SCAN did GaV₄S₈ in our tests, though most such metals had no gap in HSE06 either.", "r²SCAN can give a metal moments that are too large, or that the real one lacks, and can choose the wrong order."], "structure": {"cell": {"a": 6.077, "b": 6.068, "c": 6.059, "beta": 90.49}, "sites": [["Cu", "2a", 0, 0, 0], ["Ni", "2d", 0.5, 0, 0.5], ["Se", "4e", 0.1163, 0.1088, 0.3901], ["Se", "4e", 0.3927, 0.6163, 0.384]], "relaxed_in": "r²SCAN", "before_relaxation": {"source": "a guess, made by putting other elements into another crystal's structure, and relaxing or resizing it with learned potentials", "space_group": "P2_1/c", "cell": {"a": 6.067, "b": 6.06, "c": 6.036, "beta": 90.47}, "sites": [["Cu", "2a", 0, 0, 0], ["Ni", "2d", 0.5, 0, 0.5], ["Se", "4e", 0.1157, 0.109, 0.3891], ["Se", "4e", 0.3912, 0.616, 0.3844]]}}, "values": {"formation_energy_eV_per_atom": -0.23, "energy_above_hull_meV_per_atom": 0, "cohesive_energy_eV_per_atom": 3.34, "band_gap_eV": 0.0, "states_at_fermi_level_per_eV_per_atom": 0.34, "unenhanced_sommerfeld_coefficient_mJ_per_K2_per_mol_of_atoms": 0.8, "density_g_per_cm3": 6.51, "volume_Å3_per_atom": 18.62, "magnetic_order": "antiferromagnetic", "kind_of_order_is_decided_in_this_method": true, "net_moment_μB_per_formula_unit": 0.0, "dimensions_of_bonding": 3, "is_polar": false, "nearest_neighbours_Å": {"Se–Se": 2.36, "Ni–Se": 2.51, "Cu–Se": 2.55}, "neighbours": {"Cu": "6 Se (2 at 2.55, 2 at 2.57 and 2 at 2.59 Å) [CuSe₆ octahedron, angles 86 to 94°]", "Ni": "6 Se (2 at 2.51 and 4 at 2.52 Å) [NiSe₆ octahedron, angles 86 to 94°]", "Se1": "1 Se at 2.36 Å, 1 Ni at 2.51 Å and 2 Cu at 2.55 and 2.57 Å", "Se2": "1 Se at 2.37 Å, 2 Ni at 2.52 Å and 1 Cu at 2.59 Å"}, "lowest_mixture_of_other_formulas": [{"formula": "CuNi2Se4", "space_group": "Fd-3m", "share_of_atoms": 0.583, "formation_energy_eV_per_atom": -0.337, "structure_is_from": "Alexandria"}, {"formula": "Se", "share_of_atoms": 0.25}, {"formula": "CuSe", "space_group": "P-3m1", "share_of_atoms": 0.167, "formation_energy_eV_per_atom": -0.203, "structure_is_from": "our own calculations"}], "energy_above_that_mixture_meV_per_atom": 0}, "notes_on_the_results": {"notes": ["Through its 6 Se, Cu shares corners with 4 Cu (Cu–Se–Cu 114°) and 8 Ni. Through its 6 Se, Ni shares corners with 8 Cu and 4 Ni (Ni–Se–Ni 117°).", "The relaxed crystal is itself among the listed phases, one built by analogy with a form of CuMnSe₄."]}, "run_times": {"relaxation_and_ground_state": ["The learned potential PET-OMat, first guess at the structure, which DFT may not use (12 atoms): 9 s on 4 vCPUs (AMD EPYC).", "r²SCAN single point, 2 runs (12 atoms): 18 s (48 k-points, spin-polarised) and 22 s (200 k-points, light settings) on 4 vCPUs (AMD EPYC).", "r²SCAN single point, 18 runs (spin-polarised): from 13 s (12 atoms, 200 k-points, light settings) to 67 s (24 atoms, 112 k-points, light settings) on 16 vCPUs (AMD EPYC), summing to 11 min.", "r²SCAN relaxation, 2 runs (12 atoms, spin-polarised): 34 s (200 k-points, 6 steps) and 38 s (180 k-points, 5 steps) on 16 vCPUs (AMD EPYC).", "r²SCAN single point with band energies (12 atoms, 392 k-points, bands at 482 k-points, spin-polarised): 85 s on 16 vCPUs (AMD EPYC).", "Together these used 3.6 vCPU-hours."]}}